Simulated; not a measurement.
{"formula": "Ag5VO4F2", "space_group": "Amm2", "property": "elastic stiffness", "method": {"name": "r²SCAN, from the stresses under strains of about 1% with the atoms relaxed, at 0 K", "program": "dft", "known_error": "In our tests of r²SCAN on semiconductors and insulators without moments, the bulk modulus was typically 6% from the measured one (167 crystals), and the shear modulus 4%, mostly too high (57)."}, "notes": ["The constants are the independent ones, in Voigt's notation, with x along a and y in the plane of a and b.", "The remaining notes are on the crystal's structure and ground state.", "r²SCAN puts Cu's and Ag's filled d levels too high, so such a compound's gap is typically 0.8 to 1.5 eV too narrow, and can close."], "structure": {"cell": {"a": 6.962, "b": 8.994, "c": 5.486}, "sites": [["Ag", "2a", 0, 0, 0], ["Ag", "8f", 0.2508, 0.1645, 0.3723], ["V", "2b", 0.5, 0, 0.8457], ["O", "4c", 0.3033, 0, 0.0364], ["O", "4e", 0.5, 0.1568, 0.6656], ["F", "4d", 0, 0.1875, 0.6635]], "relaxed_in": "r²SCAN", "starting_structure": "a calculated one from the Alexandria database"}, "values": {"bulk_modulus_GPa": null, "shear_modulus_GPa": null, "young_modulus_GPa": null, "poisson_ratio": null, "elastically_stable": false, "elastic_constants_GPa": {"C11": 146, "C12": 59.2, "C13": 81.2, "C22": 65.8, "C23": 58.5, "C33": 103, "C44": 15.5, "C55": 6.3, "C66": -10.7}, "density_g_per_cm3": 6.69}, "ground_state": {"method": "r²SCAN", "program": "dft", "energy_above_hull_meV_per_atom": 24, "magnetic_order": "none"}, "notes_on_the_results": {"notes": ["The crystal is mechanically unstable, and has no moduli: the strain ε₆ lowers its energy."]}, "run_times": {"this_property": ["r²SCAN relaxation in a fixed cell for the elastic constants, 7 runs (12 atoms, 128 k-points): from 15 s (5 steps) to 29 s (8 steps) on 16 vCPUs, summing to 2.6 min."]}}